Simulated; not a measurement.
{"formula": "MoGe2", "space_group": "Pnma", "property": "surface energy and work function", "of": {"face": "(1 0 0)", "termination": "Ge, with Ge at 0.46 Å and 2 Mo at 1.19 Å beneath it as cut"}, "method": {"name": "r²SCAN on a slab", "program": "dft", "known_error": "In our r²SCAN tests, work functions were 0.2 eV too low on average and up to 0.7 (37 faces of 16 crystals), and five elements' mean surface energies within 21% of measurement; compounds' are untested."}, "notes": ["The surface stress is rough: in our test on one face of a metal, it went from 0.8 to 1.9 N/m with the mesh and the thickness.", "The cut breaks 20.2 Mo–Ge (2.66 to 2.69 Å) and 6.7 Ge–Ge (2.53 Å) bonds per nm², for the two new faces together.", "The slab is bare and stoichiometric. A learned potential (PET-OMat) chose its cut and starting positions, from which r²SCAN relaxed it. A reconstruction may have been missed, and no other thickness was tried."], "structure": {"cell": {"a": 6.349, "b": 3.462, "c": 8.575}, "sites": [["Mo", "4c", 0.2498, 0.25, 0.1711], ["Ge", "4c", 0.0633, 0.25, 0.8685], ["Ge", "4c", 0.1353, 0.25, 0.4597]], "relaxed_in": "r²SCAN", "starting_structure": "a measured one from the Crystallography Open Database", "slab": {"atoms": 24, "thickness_A": 12.7, "surface_cell": {"a": 3.46, "b": 8.58, "gamma": 90.0}}}, "values": {"surface_energy_J_per_m2": 1.92, "work_function_eV": 4.85, "tensile_surface_stress_averaged_over_directions_N_per_m": 1.6, "outer_atoms_move_out_from_slab_middle_A": {"Ge": -0.14}}, "ground_state": {"method": "r²SCAN", "program": "dft", "energy_above_hull_meV_per_atom": 0, "magnetic_order": "none"}, "run_times": {"this_property": ["The learned potential PET-OMat, screening and relaxations of candidate slabs, 3 runs (at most 112 atoms): from 29 s (1 face) to 2.9 min (14 faces) on 16 vCPUs (Intel Xeon), summing to 4.0 min.", "r²SCAN relaxation in a fixed cell, 3 runs (cell with vacuum): from 2.3 min (24 atoms, 66 k-points, 6 steps) to 3.7 min (36 atoms, 33 k-points, 5 steps) on 16 vCPUs (AMD EPYC), summing to 8.5 min.", "r²SCAN single point, 6 runs: from 18 s (12 atoms, 1,152 k-points) to 88 s (36 atoms, 64 k-points, cell with vacuum) on 16 vCPUs (AMD EPYC), summing to 4.2 min.", "Together these used 4.4 vCPU-hours.", "These runs were for 3 cuts of its faces together."]}}